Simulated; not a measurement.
{"material": "amorphous Al₀.₇Y₀.₃O₁.₅ on GaN", "family": "amorphous insulators on GaN and silicon carbide", "design": {"channel": "GaN", "host": "Al", "guest": "Y", "share": 0.3, "nitrogen": 0}, "what": "one cell of amorphous Al₀.₇Y₀.₃O₁.₅", "formula": "Al32Y14O69", "method": "Quenched from the melt with the learned potential PET-MAD, which also gave the vibrations, and relaxed with its cell in r²SCAN (our DFT code). The gap with vibrations is from one snapshot, so its difference from the gap at rest is noisy. A gap is at Γ. It passes over one filled level for every 20 anions, and up to as many empty ones that are spread over fewer than ten atoms. Our DFT code is version 0.2.0, and VASP is version 6.6.1, in our patched build r10. PET-MAD gives forces in two ways, as the gradient of its energy and by a quicker direct prediction, which needn't agree with it. This cell was quenched with the gradient, and the glasses in the method's own check against measurements with the direct forces. The optical permittivity is from r²SCAN in VASP.", "check_against_measurements": {"summary": "Barriers for holes were compared with 18 photoemission values from three groups, mostly of simple oxides on GaN. A change of insulator within one group's values was 0.63 eV off, against 1.03 eV for predicting no change, but among the metal oxides alone it was hardly better than predicting no change. Barriers for electrons failed the same check (1.6 eV off, no better than no change), and oxynitrides, the interface's own dipole and the other properties are unchecked.", "properties": {"barrier for holes": {"bar": "missed, with an error in a change of 0.63 eV, where 0.5 was allowed and predicting no change gives 1.03", "least_change_taken_as_resolved": "0.65 eV"}}, "failed": {"barrier for electrons": "an error in a change of 1.63 eV, against a bar of 0.50 and 1.60 for predicting no change"}}, "known_limit": "Against 12 measured cases on GaN and SiC, ten of this method's conduction edges were within about 0.8 eV, as often high as low. MgO's was about 3 eV too low, and that of an oxide of Al and Ti 1.5 eV too high. So a change in the barrier for electrons between insulators was no better than predicting none.", "caveats": ["By our own rule, a cell is partly crystallised if its cations' strongest Bragg peak is over half a perfect crystal's. Glassy ones have 0.15 to 0.4 of it, and some lie between.", "The hybrid's gaps of these glasses can miss those of real films by about 2 eV either way. Silica's is 9.9 eV against a measured 8.9 (Afanas'ev and Stesmans, 2000), and MgO's barriers on GaN are 2.3 eV for holes and 0.1 for electrons, against a measured 1.2 and 2.8 (Supardan and colleagues, 2019)."], "quench_ps": 13.8, "partly_crystallised": false, "density_g_cm3": 3.643, "optical_permittivity_zz": 3.007, "gap_ev": {"r2scan": 4.376, "hse06": 5.41, "dielectric_dependent_pbe0": 6.941, "dielectric_dependent_pbe0_with_vibrations": 6.583}, "cations": {"Al": {"anions_around": 4.438, "median_bond_angstrom": 1.798}, "Y": {"anions_around": 6.643, "median_bond_angstrom": 2.343}}, "largest_force_left_ev_angstrom": 0.044, "structure_from_learned_potential": {"lattice_angstrom": [[11.372, 0.0, 0.0], [0.0, 11.372, 0.0], [0.0, 0.0, 11.372]], "sites_fractional": [["Y", 0.6593, 0.2124, 0.6026], ["Al", 0.7391, 0.5246, 0.2668], ["Al", 0.8057, 0.4974, 0.026], ["Al", 0.9802, 0.2634, 0.563], ["Al", 0.4787, 0.2683, 0.9159], ["O", 0.4967, 0.2759, 0.6579], ["O", 0.6587, 0.7803, 0.5867], ["O", 0.1587, 0.5939, 0.1653], ["Al", 0.9313, 0.2037, 0.8194], ["Y", 0.4758, 0.4805, 0.6887], ["O", 0.1374, 0.8413, 0.9794], ["O", 0.3676, 0.2573, 0.4331], ["Al", 0.3464, 0.6349, 0.4839], ["O", 0.8787, 0.9486, 0.6525], ["O", 0.8067, 0.5844, 0.8922], ["O", 0.4284, 0.2654, 0.0719], ["O", 0.4193, 0.7713, 0.4557], ["O", 0.2675, 0.0842, 0.1538], ["O", 0.3525, 0.6282, 0.6437], ["Al", 0.9519, 0.881, 0.2725], ["O", 0.8219, 0.3939, 0.276], ["Al", 0.0555, 0.7569, 0.8719], ["Al", 0.3127, 0.6757, 0.1876], ["Al", 0.0478, 0.0906, 0.3498], ["O", 0.0845, 0.1832, 0.4806], ["O", 0.6514, 0.4691, 0.0019], ["Y", 0.5267, 0.829, 0.7497], ["O", 0.622, 0.7138, 0.9932], ["O", 0.1268, 0.9464, 0.6131], ["Al", 0.3335, 0.4084, 0.3981], ["O", 0.28, 0.1172, 0.6332], ["Al", 0.2027, 0.6802, 0.6833], ["Al", 0.6467, 0.5932, 0.9018], ["O", 0.1046, 0.3145, 0.1289], ["O", 0.6212, 0.9062, 0.1033], ["O", 0.8633, 0.0626, 0.8945], ["O", 0.4939, 0.9551, 0.5888], ["Y", 0.3054, 0.9209, 0.5255], ["O", 0.2183, 0.4855, 0.4758], ["Y", 0.2407, 0.2023, 0.0044], ["O", 0.4544, 0.7527, 0.1918], ["Al", 0.1251, 0.0958, 0.6046], ["O", 0.9154, 0.8417, 0.8971], ["Al", 0.1738, 0.4365, 0.1941], ["Al", 0.8502, 0.0411, 0.5317], ["O", 0.9393, 0.988, 0.4176], ["O", 0.3601, 0.5879, 0.0648], ["O", 0.2073, 0.0231, 0.8923], ["O", 0.0555, 0.9928, 0.2124], ["Al", 0.665, 0.969, 0.2347], ["Al", 0.2282, 0.9587, 0.2425], ["O", 0.6813, 0.9556, 0.8118], ["O", 0.9451, 0.3602, 0.8415], ["O", 0.441, 0.4198, 0.8836], ["O", 0.0599, 0.6308, 0.9594], ["O", 0.6089, 0.8815, 0.3531], ["Al", 0.6144, 0.9069, 0.5083], ["Y", 0.2665, 0.5371, 0.9006], ["O", 0.1833, 0.0066, 0.3863], ["O", 0.6999, 0.0386, 0.5065], ["O", 0.6419, 0.3178, 0.4462], ["O", 0.4461, 0.4967, 0.4663], ["O", 0.3839, 0.9625, 0.3084], ["O", 0.3457, 0.9169, 0.7495], ["O", 0.0574, 0.4441, 0.3001], ["Y", 0.9456, 0.5383, 0.746], ["O", 0.9851, 0.7638, 0.3703], ["O", 0.9133, 0.3962, 0.0689], ["Al", 0.8367, 0.9332, 0.7989], ["Al", 0.3628, 0.2455, 0.5902], ["Al", 0.7234, 0.6396, 0.5538], ["O", 0.0196, 0.1734, 0.691], ["O", 0.8687, 0.644, 0.6021], ["O", 0.8492, 0.1999, 0.5156], ["O", 0.5915, 0.4663, 0.2673], ["O", 0.1874, 0.7251, 0.5301], ["O", 0.3008, 0.6251, 0.3328], ["Al", 0.1656, 0.4358, 0.6119], ["Al", 0.9646, 0.3465, 0.2193], ["Al", 0.2765, 0.8677, 0.8913], ["Y", 0.7587, 0.2245, 0.331], ["O", 0.6413, 0.509, 0.592], ["O", 0.149, 0.5373, 0.7256], ["O", 0.4178, 0.8487, 0.9504], ["Y", 0.7889, 0.7842, 0.0684], ["O", 0.2169, 0.8054, 0.1885], ["O", 0.3157, 0.3949, 0.2446], ["O", 0.0375, 0.1857, 0.9492], ["O", 0.7932, 0.602, 0.1452], ["O", 0.9509, 0.2005, 0.2805], ["O", 0.2862, 0.3582, 0.6557], ["O", 0.7105, 0.5915, 0.4031], ["Al", 0.1002, 0.723, 0.0905], ["Al", 0.5154, 0.8052, 0.0569], ["Al", 0.0313, 0.3446, 0.9769], ["Y", 0.4191, 0.1581, 0.2522], ["O", 0.7817, 0.1957, 0.7493], ["O", 0.0132, 0.4064, 0.5943], ["O", 0.5594, 0.6327, 0.7844], ["O", 0.9714, 0.7938, 0.1361], ["O", 0.3697, 0.1788, 0.856], ["O", 0.0445, 0.7298, 0.723], ["O", 0.8126, 0.9269, 0.2173], ["Al", 0.6007, 0.4694, 0.4366], ["Al", 0.4656, 0.8321, 0.3228], ["O", 0.6093, 0.1944, 0.9186], ["O", 0.2394, 0.7271, 0.8281], ["Al", 0.7103, 0.1069, 0.859], ["Y", 0.1071, 0.6169, 0.3656], ["Al", 0.3096, 0.0638, 0.78], ["Y", 0.4853, 0.4503, 0.1081], ["Y", 0.9938, 0.8141, 0.5576], ["Y", 0.0256, 0.9994, 0.0124], ["O", 0.6157, 0.1148, 0.2533], ["O", 0.1785, 0.3828, 0.94]]}, "structure_after_r2scan": {"lattice_angstrom": [[11.467, 0.191, -0.012], [0.191, 11.146, 0.137], [-0.012, 0.137, 11.459]], "sites_fractional": [["Y", 0.6628, 0.2174, 0.6004], ["Al", 0.7319, 0.5299, 0.2654], ["Al", 0.8038, 0.5028, 0.0279], ["Al", 0.9792, 0.2646, 0.5639], ["Al", 0.4788, 0.2638, 0.9197], ["O", 0.4989, 0.2709, 0.6595], ["O", 0.6585, 0.7825, 0.5856], ["O", 0.1595, 0.5894, 0.1688], ["Al", 0.932, 0.2091, 0.8217], ["Y", 0.477, 0.4787, 0.6903], ["O", 0.1382, 0.8423, 0.9813], ["O", 0.3687, 0.2554, 0.4376], ["Al", 0.3404, 0.6319, 0.4863], ["O", 0.8828, 0.9527, 0.6509], ["O", 0.8066, 0.5917, 0.8941], ["O", 0.4248, 0.262, 0.0711], ["O", 0.4162, 0.7659, 0.4544], ["O", 0.2638, 0.083, 0.1517], ["O", 0.3472, 0.625, 0.6457], ["Al", 0.9495, 0.881, 0.2697], ["O", 0.8193, 0.3972, 0.2728], ["Al", 0.0624, 0.7582, 0.8696], ["Al", 0.3152, 0.6704, 0.1903], ["Al", 0.0484, 0.0885, 0.3523], ["O", 0.0815, 0.177, 0.4856], ["O", 0.6515, 0.4765, 0.0033], ["Y", 0.5404, 0.8324, 0.7467], ["O", 0.6208, 0.7308, 0.9769], ["O", 0.1336, 0.94, 0.6137], ["Al", 0.3343, 0.4107, 0.3978], ["O", 0.2811, 0.114, 0.6344], ["Al", 0.1987, 0.6802, 0.6809], ["Al", 0.6478, 0.6001, 0.8992], ["O", 0.1041, 0.313, 0.1282], ["O", 0.617, 0.9047, 0.1091], ["O", 0.8646, 0.0668, 0.8945], ["O", 0.4945, 0.9625, 0.5807], ["Y", 0.3093, 0.9227, 0.5221], ["O", 0.2173, 0.4799, 0.4796], ["Y", 0.2409, 0.1951, 0.9967], ["O", 0.4585, 0.7421, 0.1957], ["Al", 0.1262, 0.0928, 0.6138], ["O", 0.9205, 0.8435, 0.8965], ["Al", 0.1739, 0.4286, 0.1969], ["Al", 0.8517, 0.0436, 0.5276], ["O", 0.9401, 0.9858, 0.4171], ["O", 0.3569, 0.5847, 0.0652], ["O", 0.2089, 0.0241, 0.8814], ["O", 0.0543, 0.9907, 0.2146], ["Al", 0.6616, 0.9711, 0.2351], ["Al", 0.2284, 0.9559, 0.2414], ["O", 0.688, 0.9643, 0.8071], ["O", 0.9455, 0.3661, 0.8449], ["O", 0.4408, 0.4186, 0.8838], ["O", 0.0686, 0.6296, 0.9613], ["O", 0.6083, 0.8795, 0.3531], ["Al", 0.616, 0.913, 0.5037], ["Y", 0.2631, 0.5355, 0.9011], ["O", 0.1854, 0.0044, 0.3835], ["O", 0.7033, 0.042, 0.499], ["O", 0.6414, 0.3182, 0.4419], ["O", 0.4447, 0.4931, 0.4715], ["O", 0.3842, 0.9588, 0.3046], ["O", 0.3604, 0.9114, 0.7546], ["O", 0.0579, 0.4378, 0.3018], ["Y", 0.9454, 0.5435, 0.7451], ["O", 0.9816, 0.7603, 0.3684], ["O", 0.9137, 0.3997, 0.0703], ["Al", 0.843, 0.9385, 0.7968], ["Al", 0.3659, 0.2426, 0.5924], ["Al", 0.7223, 0.6377, 0.5508], ["O", 0.0195, 0.1739, 0.6956], ["O", 0.8666, 0.6437, 0.5973], ["O", 0.85, 0.2042, 0.5156], ["O", 0.5872, 0.4716, 0.266], ["O", 0.1836, 0.719, 0.5258], ["O", 0.3033, 0.6115, 0.334], ["Al", 0.1661, 0.4317, 0.6166], ["Al", 0.9636, 0.3473, 0.2199], ["Al", 0.2754, 0.8678, 0.892], ["Y", 0.7563, 0.224, 0.3271], ["O", 0.6416, 0.5058, 0.59], ["O", 0.1478, 0.5359, 0.7266], ["O", 0.4023, 0.8504, 0.9707], ["Y", 0.7874, 0.7919, 0.063], ["O", 0.2167, 0.8013, 0.1917], ["O", 0.3158, 0.3833, 0.2467], ["O", 0.0366, 0.1849, 0.9521], ["O", 0.7854, 0.6097, 0.1439], ["O", 0.9497, 0.1999, 0.2822], ["O", 0.2876, 0.3527, 0.6631], ["O", 0.7041, 0.5948, 0.4012], ["Al", 0.1016, 0.7218, 0.091], ["Al", 0.5129, 0.8064, 0.0609], ["Al", 0.0317, 0.3463, 0.9793], ["Y", 0.4109, 0.1605, 0.252], ["O", 0.7818, 0.2094, 0.7511], ["O", 0.015, 0.4074, 0.5968], ["O", 0.5609, 0.6325, 0.7794], ["O", 0.9704, 0.796, 0.133], ["O", 0.3798, 0.1701, 0.8575], ["O", 0.0388, 0.73, 0.7225], ["O", 0.8107, 0.9342, 0.2146], ["Al", 0.5973, 0.4722, 0.4357], ["Al", 0.4685, 0.8255, 0.3231], ["O", 0.6152, 0.1987, 0.9296], ["O", 0.2298, 0.7335, 0.8231], ["Al", 0.714, 0.1158, 0.8588], ["Y", 0.1067, 0.6116, 0.3643], ["Al", 0.3192, 0.0606, 0.7788], ["Y", 0.4873, 0.4467, 0.1051], ["Y", 0.9949, 0.8139, 0.553], ["Y", 0.0214, 0.9977, 0.018], ["O", 0.6101, 0.1195, 0.2534], ["O", 0.1774, 0.3794, 0.9369]]}, "run_times": ["r²SCAN and HSE06 on the channel's crystal in our DFT code (4 atoms): 11 s on 16 vCPUs (Intel Xeon).", "melt and quench of the insulator on the channel with PET-MAD, 10 runs (302 atoms): 1,193 to 2,043 s each on 16 vCPUs (AMD EPYC).", "r²SCAN relaxation of the stack in our DFT code, 10 runs (392 atoms): 319 to 809 s each on 16 vCPUs (AMD EPYC, Intel Xeon).", "melt, quench and vibrations of the glass with PET-MAD, on its energy's gradient, 6 runs (115 atoms): 2,266 to 3,329 s each on 4 vCPUs (AMD EPYC, Intel Xeon).", "r²SCAN relaxation of the glass in our DFT code, 6 runs (115 atoms): 130 to 375 s each on 16 vCPUs (Intel Xeon).", "levels of the glass in our DFT code, once with HSE06 and twice with dielectric-dependent PBE0, 6 runs (115 atoms): 246 to 623 s each on 16 vCPUs (Intel Xeon)."]}